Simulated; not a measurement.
{"formula": "TlAuSnTe2", "space_group": "P2/c", "property": "Mössbauer parameters", "of": {"nucleus": "197Au"}, "method": {"name": "r²SCAN+rVV10", "program": "dft", "known_error": "Those of linear gold(I) were 11 to 38% too small, and those of square-planar gold(III) up to 1.9 mm/s off, most of all where the measured one is near zero."}, "notes": ["Spin–orbit coupling is left out, which can move the gradients at and beside Tl, Au, Sn and Te. In our tests it moved some heavy elements' by next to nothing, and Bi's in Bi₂Se₃ by over half.", "The line was fitted to shifts from −1.47 to +2.45 mm/s, so one outside that range may be further off."], "values": {"sites": {"Au": {"isomer_shift_mm_per_s": null, "quadrupole_splitting_mm_per_s": 3.56, "Vzz_1e21_V_per_m2": 30.9, "asymmetry": 0.74, "Vzz_axis": "at 89° to its shortest bond (to Te)"}}}, "structure": {"cell": {"a": 8.156, "b": 4.915, "c": 8.822, "beta": 113.31}, "sites": [["Tl", "2e", 0, 0.3019, 0.25], ["Au", "2b", 0.5, 0.5, 0], ["Sn", "2f", 0.5, 0.8382, 0.25], ["Te", "4g", 0.236, 0.2025, 1.0142]], "relaxed_in": "r²SCAN+rVV10", "starting_structure": "a calculated one from the Alexandria database"}, "ground_state": {"method": "r²SCAN+rVV10", "program": "dft", "energy_above_hull_meV_per_atom": 57, "magnetic_order": "none"}, "notes_on_the_results": {"notes": ["The parameters are for atoms at rest. Velocities are for the γ ray of 77.3 keV. The splitting has the sign of eQVzz, for the ground level's tabulated quadrupole moment Q of +547 mb (Stone, IAEA, INDC(NDS)-0833, 2021).", "At Au the isomer shift comes out as +2.69 mm/s.", "By Löwdin's projections in the DFT code, Au's d orbitals hold 9.66 electrons, and dxy + dx²−y² − (dxz + dyz)/2 − dz² is −0.19, with z along the axis of Vzz. These counts move charge from anions to cations, so they compare only between sites with like neighbours, and to about 0.03 electron. A positive imbalance makes Vzz more positive, but uneven p orbitals, which aren't counted, often outweigh it.", "The isomer shift is against a source in Pt, from the density at the nucleus by a straight line that is fitted to the measured shifts of 12 sites. It misses those by nearly a fifth of their range, so the shift isn't given as a value."]}, "run_times": {"this_property": ["r²SCAN+rVV10 single point with electric field gradients (10 atoms, 1,260 k-points): 54 s on 16 vCPUs (Intel Xeon).", "r²SCAN+rVV10 single point with electric field gradients on a coarser k-mesh as a check (10 atoms, 588 k-points): 88 s on 4 vCPUs (Intel Xeon).", "r²SCAN+rVV10 single point (10 atoms, 270 k-points): 28 s on 16 vCPUs (Intel Xeon).", "Together these used 28 vCPU-minutes."]}}